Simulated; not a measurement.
{"formula": "Fe2CoPt3", "space_group": "Cmmm", "property": "plasma frequency and Fermi velocity", "method": {"name": "r²SCAN", "program": "The DFT code and BoltzTraP2 26.3.1", "known_error": "In our tests on 28 metals, its plasma frequencies missed the measured ones by 13% in the median and were mostly too high, most of all in the magnets Fe and FeSn, at 1.7 and 2.6 times the measured."}, "notes": ["BoltzTraP2 interpolated the bands from 3753 irreducible k-points. The sums over the Fermi surface are at 300 K, without spin–orbit coupling. The plasma frequency is Drude's, unscreened. All electrons are taken to have one mean free path λ, which isn't calculated. Correlations that make electrons heavier are left out.", "These are the figures of the magnetic order that is given, and can change much with that order.", "The remaining notes are on the crystal's structure and ground state.", "r²SCAN puts the magnetic metals Cr, Fe and Co too low in energy beside many of their compounds, so one that has been made can seem unstable, most of all where that element is among its competing phases.", "r²SCAN can give a metal moments that are too large, or that the real one lacks, and can choose the wrong order."], "structure": {"cell": {"a": 3.827, "b": 11.554, "c": 7.458}, "sites": [["Fe", "2a", 0, 0, 0], ["Fe", "2d", 0, 0, 0.5], ["Fe", "4i", 0, 0.3337, 0], ["Co", "4j", 0, 0.331, 0.5], ["Pt", "4l", 0, 0.5, 0.2517], ["Pt", "8n", 0, 0.1668, 0.252]], "relaxed_in": "r²SCAN", "starting_structure": "a calculated one from the Alexandria database"}, "values": {"plasma_frequency_eV": 6.03, "rms_fermi_velocity_1e5_m_per_s": 5.37, "resistivity_times_mean_free_path_1e-16_ohm_m2": 9.87, "lowest_plasma_frequency_eV": 5.64, "highest_plasma_frequency_eV": 6.29, "resistivity_times_mean_free_path_along_best_axis_1e-16_ohm_m2": 8.62, "resistivity_times_mean_free_path_along_worst_axis_1e-16_ohm_m2": 12.2, "spin_polarisation_of_current_percent": 60}, "ground_state": {"method": "r²SCAN", "program": "dft", "energy_above_hull_meV_per_atom": 24, "magnetic_order": "ferromagnetic"}, "notes_on_the_results": {"notes": ["The plasma frequency is 6.29 eV along a, 6.15 along b and 5.64 along c, with a root mean square of 6.03.", "The resistivity times λ is 8.62 × 10⁻¹⁶ Ω m² along a, 9.42 along b and 12.2 along c, with a harmonic mean of 9.87.", "The mean plasma frequency is 5.40 eV for the majority spin and 2.69 eV for the minority spin, which add in squares. In these sums the two spins have 0.14 and 0.52 states per eV and atom, with root-mean-square velocities of 10.4 and 2.70 × 10⁵ m/s. With one relaxation time, the current's spin polarisation is 60%, in favour of the majority spin."]}, "run_times": {"this_property": ["r²SCAN single point with band energies, 29 runs (12 atoms, 600 k-points, spin-polarised): from 34 s (bands at 88 k-points) to 65 s (bands at 274 k-points) on 16 vCPUs, summing to 22 min.", "BoltzTraP2, band interpolation and Boltzmann transport, 4 runs (12 atoms, 18 bands): from 33 s (204 irreducible k-points) to 46 s (1,367 irreducible k-points) on 4 vCPUs (AMD EPYC), summing to 2.5 min.", "BoltzTraP2, band interpolation and Boltzmann transport (12 atoms, 18 bands, 3,753 irreducible k-points): 90 s on 32 vCPUs (Intel Xeon).", "Together these used 6.7 vCPU-hours."]}}